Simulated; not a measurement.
{"formula": "Cs2NaYbI6", "space_group": "Fm-3m", "property": "magnetic ground state among collinear orders", "method": {"name": "r²SCAN+rVV10", "program": "dft", "known_error": "On compounds of Ce, Yb and the actinides in our tests, it told rightly whether a magnet has a net moment or is an antiferromagnet in 29 of 41, and gave moments to 30 of 43 that have no magnetic order. Its competing phases and elements may have used any of our builds. Put on one zero, their energies agreed within 0.13 meV per atom in nine of ten, but about one magnetic run in fifty ended in another state."}, "notes": ["The moments are spins alone, and a site's is that within a sphere whose radius is about 0.4 of its atom's shortest bond.", "The values with spin–orbit coupling rest on a further run, with no atom moved and the spins started along c. All the others leave it out.", "r²SCAN binds trivalent Yb too weakly, by about 0.6 eV for each Yb atom beyond its usual error, and divalent YbCl₂ by 0.4, in our tests against measurement. It also puts Yb's filled 4f levels too high, which narrows the gap of a compound of divalent Yb or closes it.", "r²SCAN+rVV10 can give a metal moments that are too large, or that the real one lacks, and can choose the wrong order."], "caution": "Some of these results are doubtful; see the notes after them.", "structure": {"cell": {"a": 12.057}, "sites": [["Cs", "8c", 0.25, 0.25, 0.25], ["Na", "4a", 0, 0, 0], ["Yb", "4b", 0.5, 0.5, 0.5], ["I", "24e", 0.2532, 0, 0]], "relaxed_in": "r²SCAN+rVV10", "starting_structure": "a guess, made by putting other elements into another crystal's structure, and relaxing or resizing it with learned potentials"}, "values": {"magnetic_order": "ferromagnetic", "kind_of_order_is_decided_in_this_method": false, "net_moment_μB_per_formula_unit": 0.96, "magnetisation_T": 0.025, "site_moments_μB": {"Yb": 0.67, "I": 0.03}, "spin_polarisation_at_fermi_level_percent": -61, "with_spin_orbit": {"sizes_of_spin_moments_μB": {"Yb": 0.58}, "net_spin_moment_μB_per_formula_unit": 0.77}, "without_it_on_the_same_k_points": {"sizes_of_spin_moments_μB": {"Yb": 0.67}, "net_spin_moment_μB_per_formula_unit": 0.96}, "list_of_orders_from_another_structure_or_filling": [{"order": "parallel spins", "energy_meV_per_magnetic_atom": 0}, {"order": "spins opposed in all of the Yb–Yb pairs at 8.47 Å", "energy_meV_per_magnetic_atom": 0.0}, {"order": "spins opposed in 1/3 of the Yb–Yb pairs at 8.47 Å", "energy_meV_per_magnetic_atom": 0.9}]}, "ground_state": {"method": "r²SCAN+rVV10", "program": "dft", "energy_above_hull_meV_per_atom": 15}, "notes_on_the_results": {"notes": ["By their coarse meshes of k-points, the list's energies can be several meV off.", "The runs in the list of orders had another structure, spin state or filling of the orbitals than the ground state, so their energies don't measure the coupling of its spins.", "The polarisation is averaged over about 0.1 eV, and is negative since it favours the minority spin.", "The magnetic order is undecided, since the lowest states are too close to rank with confidence. One of them has opposed spins and no net moment, and the values are for another. The spins lie 8.5 Å or more apart and hardly couple, so they would be paramagnetic at all but the lowest temperatures.", "This is the lowest state found from 11 collinear starts. The list's distances and energies, per Yb, are from rougher runs with fewer k-points, on one structure close to the final one. With the two compared states relaxed and with the full k-points, the best other state lies 0.1 meV per Yb higher.", "Parallel spins gain 171 meV per Yb on leaving the crystal's symmetry, under which the electrons share a degenerate level's orbitals equally. That comes from filling some of those orbitals rather than others, together with the distortion, and mostly from the filling if the atoms hardly move.", "Spin–orbit coupling, which the search of orders leaves out, splits an f shell's levels by itself, so the real crystal may gain nothing by distorting.", "A distortion to a lower symmetry strains the crystal by up to 1.2%, which is averaged out in the structure that is given.", "The majority spin has a gap of 4.17 eV, with the Fermi level within 0.05 eV of its lower edge.", "With an open 4f shell on Yb, the crystal may really have a gap: in our tests r²SCAN left none in NaYbS₂, to which HSE06 gave 2.2 eV."]}}